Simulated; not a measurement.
{"formula": "Fe2As3P", "space_group": "Pm", "property": "electric field gradients and quadrupole couplings", "method": {"name": "r²SCAN", "program": "dft", "known_error": "In our tests on 74 crystals, 83 quadrupole couplings of various elements lay typically 10% from the measured ones, and within 25% four times in five, though small ones can be far off."}, "notes": ["The gradients are for atoms at rest. Vzz is the tensor's principal value of largest size. A coupling is the size of eQVzz/h, for the isotope's tabulated quadrupole moment Q (Stone, IAEA, INDC(NDS)-0833, 2021). A site's number counts its element's sites in the structure's order.", "The remaining notes are on the crystal's structure and ground state.", "r²SCAN puts the magnetic metals Cr, Fe and Co too low in energy beside many of their compounds, so one that has been made can seem unstable, most of all where that element is among its competing phases."], "caution": "Some of these results are doubtful; see the notes after them.", "values": {"sites": {"Fe1": {"Vzz_1e21_V_per_m2": 10.4, "asymmetry": 0.96}, "Fe2": {"Vzz_1e21_V_per_m2": 9.98, "asymmetry": 0.86}, "As1": {"Vzz_1e21_V_per_m2": -19.2, "asymmetry": 0.57, "Vzz_axis": "at 14° to its shortest bond (to Fe)", "isotope": "75As", "quadrupole_coupling_size_MHz": 144, "highest_NQR_line_MHz": 76.0}, "As2": {"Vzz_1e21_V_per_m2": -19.0, "asymmetry": 0.56, "Vzz_axis": "at 16° to its shortest bond (to Fe)", "isotope": "75As", "quadrupole_coupling_size_MHz": 143, "highest_NQR_line_MHz": 75.0}, "As3": {"Vzz_1e21_V_per_m2": -18.0, "asymmetry": 0.79, "Vzz_axis": "at 14° to its shortest bond (to Fe)", "isotope": "75As", "quadrupole_coupling_size_MHz": 136, "highest_NQR_line_MHz": 74.5}, "P": {"Vzz_1e21_V_per_m2": -8.4, "asymmetry": 0.28}}}, "structure": {"cell": {"a": 5.172, "b": 2.836, "c": 5.887, "beta": 90.7}, "sites": [["Fe", "1a", 0, 0, 0], ["Fe", "1b", 0.4813, 0.5, 0.4846], ["As", "1a", 0.165, 0, 0.6317], ["As", "1a", 0.808, 0, 0.3565], ["As", "1b", 0.6578, 0.5, 0.8638], ["P", "1b", 0.3063, 0.5, 0.1313]], "relaxed_in": "r²SCAN", "starting_structure": "a calculated one from the Open Quantum Materials Database"}, "ground_state": {"method": "r²SCAN", "program": "dft", "energy_above_hull_meV_per_atom": 26, "magnetic_order": "none"}, "notes_on_the_results": {"notes": ["By Löwdin's projections, As1's p orbital along the axis of Vzz holds 1.32 electrons, and the two across it 1.05 each on average; As2's p orbital along the axis of Vzz holds 1.32 electrons, and the two across it 1.05 each on average; As3's p orbital along the axis of Vzz holds 1.31 electrons, and the two across it 1.05 each on average. These counts move charge from anions to cations, so they compare only between sites with like neighbours, and to about 0.03 electron. In our tests such counts followed large changes of a gradient, but not always those of about 10%.", "Where the asymmetry is near 1, Vzz's sign and axis say little.", "The remaining notes are on the crystal's structure and ground state.", "In r²SCAN, a gap as narrow as this crystal's is often half the real one, or less."]}, "run_times": {"this_property": ["r²SCAN single point with electric field gradients (6 atoms, 450 k-points): 24 s on 4 vCPUs (AMD EPYC).", "r²SCAN single point (6 atoms, 450 k-points): 32 s on 4 vCPUs (AMD EPYC).", "Together these used 3.7 vCPU-minutes."]}}